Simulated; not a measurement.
{"conductor": "Ni (fcc)", "space_group": "Fm-3m (225)", "shape": "a free-standing (111) film", "atoms_in_the_bare_cut's_repeat": "Ni15", "nominal_thickness_nm_at_PBEsol's_lattice": 3.0, "series": ["The (111) films of Ni (fcc)", "Conductors' bare films of about 3 nm in thickness"], "about": "The ballistic conductance counts the channels that are open along the current, with the atoms at rest. It's the most that this perfect periodic structure could pass, with ideal contacts, and isn't a resistivity: a real line conducts far less once it's longer than a mean free path, and roughness can scatter its surface's states most.", "method": "Plane-wave PAW DFT in VASP, in PBEsol, r²SCAN and RPBE, at 450 eV, with the datasets Ni, about 15 Å of vacuum and no dipole correction. The structure is PBEsol's, and in r²SCAN and RPBE it's scaled evenly to that method's own bulk volume, without being relaxed again. The self-consistent run, which gives the work function, has a Gaussian smearing of 0.06 eV, and k-points that span 60 Å or more. In its fixed potential we took the bands and their slopes at 140 k-points in PBEsol. Our own script then continued each level linearly across its cell of that mesh, found the chemical potential at 300 K, and averaged the number of open channels over the electrons' energies. The bulk's values are calculated likewise, along the same direction. The nominal thickness is that of a layer that holds the conductor's atoms at the bulk's mean volume for an atom. The excess energy is at 0 K, over as much of the bulk crystal as its atoms make. 1 fΩ m² is 10⁻¹⁵ Ω m², and one quantum is 77.5 µS.", "structure_found_by": "It's a flat cut through the crystal. It keeps PBEsol's bulk lattice along its plane, in the shortest repeat. PBEsol relaxed all its atoms, both as cut and from a shaken start with no symmetry. The shaken one ended no lower, to within 6 meV, so PBEsol then relaxed the other. Longer repeats and other packings weren't searched, so it needn't be the lowest form, and a real film might reconstruct or break up. PBEsol's relaxation has 0.1 eV of smearing, and k-points that span 40 Å or more. With those it also tried a start with parallel moments and one with mixed signs. As in the bulk, it was relaxed with moments, and the lowest state was kept. The other methods start from its moments. Each method's final run also started from larger moments, whose state is taken, with no further relaxation, if it's over 3 meV lower. Another magnetic order may be lower still.", "tests": "Our sums gave free electrons' exact conductance within 1% in one, two and three dimensions, but they can miscount at a node or a small gap, usually upwards, unless the mesh there is very fine. Several metals' bulk conductances are within about 1% of those that a second code, our DFT code, gave by another method, and CoSi's and CuAl2's within 3%. A finer mesh moved most tested bulks' by at most about 1%. In seven films, of Cu, Ru, Mo, NiAl, MoP, CoSi and NbAs, a cutoff of 600 eV, 5 Å more vacuum, denser k-points or a finer mesh for the bands moved r²SCAN's conductance by at most 1.1%, its excess energy by 0.4% and its work function by 0.03 eV (0.7%). ", "lab_check": "The conductance hasn't been checked against measurements. The work functions missed our check, on 24 clean faces of ten elements, in films of 1.5 nm or more, against Derry, Kern and Worth's recommended values (as arXiv:1902.07811 quotes them). On average r²SCAN's were 0.28 eV (5.9%) off, PBEsol's 0.20 eV (4.2%) and RPBE's 0.41 eV (8.7%), mostly too low, where our mark was 5%. Their changes between faces were 38 to 43% off, against a mark of 35%, though about 89% had the right sign.", "results": {"PBEsol": {"ballistic_conductance_along": {"[10-1]": {"in_quanta_of_2e2_over_h_per_nm_of_width": 62.1, "per_area_of_the_cross_section_per_fOhm_m2": 1.61, "the_bulk's_per_fOhm_m2": 1.9, "over_the_bulk's": 0.843, "quanta_with_the_chemical_potential_shifted_by_eV": {"-0.2": 61.5, "-0.1": 61.5, "+0.1": 64.5, "+0.2": 57.8}, "percent_in_the_up_spin": 32, "conductivity_over_the_bulk's_if_all_states_had_one_lifetime": 0.811}, "[1-21]": {"in_quanta_of_2e2_over_h_per_nm_of_width": 59.8, "per_area_of_the_cross_section_per_fOhm_m2": 1.54, "the_bulk's_per_fOhm_m2": 1.9, "over_the_bulk's": 0.815, "quanta_with_the_chemical_potential_shifted_by_eV": {"-0.2": 59.1, "-0.1": 58.9, "+0.1": 62.1, "+0.2": 55.0}, "percent_in_the_up_spin": 31, "conductivity_over_the_bulk's_if_all_states_had_one_lifetime": 0.811}}, "density_of_states_at_the_chemical_potential_per_eV_and_atom_of_the_conductor": 1.7, "the_bulk's_density_of_states": 1.67, "work_function_eV": 5.22, "excess_energy_eV_per_atom": 0.099, "excess_energy_per_nominal_surface_J_m2": 2.3, "moments_in_the_atoms'_spheres_muB": {"least": 0.61, "most": 0.66, "sum": 9.4}}, "r²SCAN": {"lengths_scaled_by": 1.0049, "ballistic_conductance_along": {"[10-1]": {"in_quanta_of_2e2_over_h_per_nm_of_width": 59.2, "per_area_of_the_cross_section_per_fOhm_m2": 1.52, "the_bulk's_per_fOhm_m2": 1.7, "over_the_bulk's": 0.898, "quanta_with_the_chemical_potential_shifted_by_eV": {"-0.2": 55.8, "-0.1": 56.8, "+0.1": 60.9, "+0.2": 60.3}, "percent_in_the_up_spin": 36, "conductivity_over_the_bulk's_if_all_states_had_one_lifetime": 0.893}, "[1-21]": {"in_quanta_of_2e2_over_h_per_nm_of_width": 56.0, "per_area_of_the_cross_section_per_fOhm_m2": 1.44, "the_bulk's_per_fOhm_m2": 1.68, "over_the_bulk's": 0.858, "quanta_with_the_chemical_potential_shifted_by_eV": {"-0.2": 52.7, "-0.1": 53.6, "+0.1": 57.8, "+0.2": 57.3}, "percent_in_the_up_spin": 36, "conductivity_over_the_bulk's_if_all_states_had_one_lifetime": 0.893}}, "density_of_states_at_the_chemical_potential_per_eV_and_atom_of_the_conductor": 1.12, "the_bulk's_density_of_states": 1.2, "work_function_eV": 4.87, "excess_energy_eV_per_atom": 0.092, "excess_energy_per_nominal_surface_J_m2": 2.1, "moments_in_the_atoms'_spheres_muB": {"least": 0.72, "most": 0.79, "sum": 11.15}}, "RPBE": {"lengths_scaled_by": 1.026, "ballistic_conductance_along": {"[10-1]": {"in_quanta_of_2e2_over_h_per_nm_of_width": 60.0, "per_area_of_the_cross_section_per_fOhm_m2": 1.51, "the_bulk's_per_fOhm_m2": 1.74, "over_the_bulk's": 0.867, "quanta_with_the_chemical_potential_shifted_by_eV": {"-0.2": 58.8, "-0.1": 59.8, "+0.1": 62.2, "+0.2": 55.6}, "percent_in_the_up_spin": 33, "conductivity_over_the_bulk's_if_all_states_had_one_lifetime": 0.846}, "[1-21]": {"in_quanta_of_2e2_over_h_per_nm_of_width": 57.3, "per_area_of_the_cross_section_per_fOhm_m2": 1.44, "the_bulk's_per_fOhm_m2": 1.73, "over_the_bulk's": 0.834, "quanta_with_the_chemical_potential_shifted_by_eV": {"-0.2": 56.4, "-0.1": 57.2, "+0.1": 59.6, "+0.2": 52.8}, "percent_in_the_up_spin": 32, "conductivity_over_the_bulk's_if_all_states_had_one_lifetime": 0.846}}, "density_of_states_at_the_chemical_potential_per_eV_and_atom_of_the_conductor": 1.73, "the_bulk's_density_of_states": 1.73, "work_function_eV": 4.82, "excess_energy_eV_per_atom": 0.076, "excess_energy_per_nominal_surface_J_m2": 1.68, "moments_in_the_atoms'_spheres_muB": {"least": 0.66, "most": 0.71, "sum": 10.13}}}, "agreement_on_the_conductance_per_area": {"[10-1]": {"range_across_methods_as_percent_of_their_mean": 6, "it_is": "below the bulk's in every method"}, "[1-21]": {"range_across_methods_as_percent_of_their_mean": 7, "it_is": "below the bulk's in every method"}}, "inside_the_film": {"about": "In PBEsol. The shares of the conductance along [10-1] weigh each state by its projections on the atoms' spheres, which favour d orbitals.", "layers": 15, "spacings_of_the_top_layers_in_the_bulk_and_here_A": [[1.999, 1.973], [1.999, 1.999], [1.999, 2.002]], "percent_of_the_conductance_by_layer_from_the_top": [["Ni", 7.0], ["Ni", 6.5], ["Ni", 6.2], ["Ni", 6.7], ["Ni", 6.8], ["Ni", 6.7], ["Ni", 6.7], ["Ni", 6.7], ["Ni", 6.7], ["Ni", 6.7], ["Ni", 6.8], ["Ni", 6.7], ["Ni", 6.2], ["Ni", 6.5], ["Ni", 7.0]], "surface_states": {"about": "States with over three quarters of their weight within 5 Å of the outermost atoms. We haven't tested which of them are topological.", "percent_of_the_conductance": 0, "percent_of_the_atoms_that_lie_there": 40}}, "structure_in_PBEsol": {"repeat_A": [[2.4478, 0.0, 0.0], [1.2239, 2.1198, 0.0]], "currents'_directions": {"[10-1]": [1.0, 0.0, 0.0], "[1-21]": [0.0, -1.0, 0.0]}, "atoms_A": [["Ni", 2.448, 1.413, 7.528], ["Ni", 1.224, 0.707, 9.501], ["Ni", 0.0, 0.0, 11.5], ["Ni", 2.448, 1.413, 13.502], ["Ni", 1.224, 0.707, 15.503], ["Ni", 0.0, 0.0, 17.502], ["Ni", 2.448, 1.413, 19.501], ["Ni", 1.224, 0.707, 21.5], ["Ni", 0.0, 0.0, 23.499], ["Ni", 2.448, 1.413, 25.498], ["Ni", 1.224, 0.707, 27.497], ["Ni", 0.0, 0.0, 29.498], ["Ni", 2.448, 1.413, 31.5], ["Ni", 1.224, 0.707, 33.499], ["Ni", 0.0, 0.0, 35.472]], "their_moments_muB": [0.67, 0.67, 0.63, 0.62, 0.62, 0.62, 0.62, 0.62, 0.62, 0.62, 0.62, 0.62, 0.63, 0.67, 0.67]}, "run_times": ["PBEsol relaxation of a bulk crystal, in VASP, 2 runs (1 atoms): 11 to 24 s each on 16 vCPUs (AMD EPYC, Intel Xeon).", "PBEsol bands of a bulk crystal, in VASP (1 atoms): 44 s on 16 vCPUs (AMD EPYC).", "r²SCAN relaxation of a bulk crystal, in VASP, 2 runs (1 atoms): 54 to 55 s each on 16 vCPUs (AMD EPYC, Intel Xeon).", "r²SCAN bands of a bulk crystal, in VASP (1 atoms): 229 s on 16 vCPUs (AMD EPYC).", "RPBE relaxation of a bulk crystal, in VASP, 2 runs (1 atoms): 16 to 18 s each on 16 vCPUs (AMD EPYC, Intel Xeon).", "RPBE bands of a bulk crystal, in VASP (1 atoms): 101 s on 16 vCPUs (AMD EPYC).", "PBEsol relaxation of a film, in VASP, 3 runs (15 atoms): 502 to 3,798 s each on 16 vCPUs (AMD EPYC, Intel Xeon).", "PBEsol single point of a film, in VASP, 3 runs (15 atoms): 697 to 897 s each on 16 vCPUs (AMD EPYC, Intel Xeon).", "PBEsol bands of a film, in VASP (15 atoms): 1,127 s on 16 vCPUs (Intel Xeon).", "PBEsol single point of a bulk crystal, in VASP (1 atoms): 68 s on 16 vCPUs (AMD EPYC).", "r²SCAN bands of a film, in VASP (15 atoms): 5,095 s on 16 vCPUs (AMD EPYC).", "r²SCAN single point of a film, in VASP (15 atoms): 3,882 s on 16 vCPUs (AMD EPYC).", "r²SCAN single point of a bulk crystal, in VASP (1 atoms): 268 s on 16 vCPUs (AMD EPYC).", "RPBE bands of a film, in VASP (15 atoms): 1,370 s on 16 vCPUs (AMD EPYC).", "RPBE single point of a film, in VASP (15 atoms): 1,185 s on 16 vCPUs (AMD EPYC).", "RPBE single point of a bulk crystal, in VASP (1 atoms): 100 s on 16 vCPUs (AMD EPYC)."]}